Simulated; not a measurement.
{"formula": "KIrF5", "space_group": "C2/c", "property": "electric field gradients and quadrupole couplings", "method": {"name": "r²SCAN", "program": "dft", "known_error": "These runs use the DFT code's usual PAW data, as the ground state did."}, "notes": ["The gradients are for atoms at rest. Vzz is the tensor's principal value of largest size. A coupling is the size of eQVzz/h, for the isotope's tabulated quadrupole moment Q (Stone, IAEA, INDC(NDS)-0833, 2021). A site's number counts its element's sites in the structure's order.", "Spin–orbit coupling is left out, which can move the gradients at and beside Ir. In our tests it moved some heavy elements' by next to nothing, and Bi's in Bi₂Se₃ by over half.", "The gradients are those of the magnetic state, whose order, uneven filling of the orbitals or slight distortion can give a site a gradient or an asymmetry that the structure's symmetry forbids. Where it makes a site's atoms differ, the largest is given. An NQR line leaves out the hyperfine field of that order, which would split it.", "The gradient at Ir depends on how its open d shell is filled, which spin–orbit coupling, left out here, can change. In our tests on four salts of Fe with nearly degenerate d orbitals, the splittings were mostly 1.6 to 3 times too large.", "The remaining notes are on the crystal's structure and ground state.", "The magnetic orders were compared without spin–orbit coupling, which is strong on Ir, and can change which is lowest.", "r²SCAN can choose the wrong magnetic order, or give one to a crystal that really has none."], "caution": "Some of these results are doubtful; see the notes after them.", "values": {"sites": {"K": {"Vzz_1e21_V_per_m2": -0.22, "asymmetry": 0.89, "isotope": "39K", "quadrupole_coupling_size_MHz": 0.323, "highest_NQR_line_MHz": 0.181}, "Ir": {"Vzz_1e21_V_per_m2": -12.6, "asymmetry": 0.22, "Vzz_axis": "at 82° to its shortest bond (to F)", "isotope": "191Ir", "quadrupole_coupling_size_MHz": 248, "highest_NQR_line_MHz": 125}, "F1": {"Vzz_1e21_V_per_m2": 19.2, "asymmetry": 0.66}, "F2": {"Vzz_1e21_V_per_m2": 17.1, "asymmetry": 0.39}, "F3": {"Vzz_1e21_V_per_m2": 17.0, "asymmetry": 0.34}}}, "structure": {"cell": {"a": 7.581, "b": 7.656, "c": 7.387, "beta": 94.11}, "sites": [["K", "4e", 0, 0.4708, 0.25], ["Ir", "4a", 0, 0, 0], ["F", "4e", 0, 0.1026, 0.25], ["F", "8f", -0.0675, 0.2325, 0.9286], ["F", "8f", 0.2453, -0.0579, 0.489]], "relaxed_in": "r²SCAN", "starting_structure": "a calculated one from the Alexandria database"}, "ground_state": {"method": "r²SCAN", "program": "dft", "energy_above_hull_meV_per_atom": 0, "magnetic_order": "antiferromagnetic"}, "notes_on_the_results": {"notes": ["By Löwdin's projections in the DFT code, Ir's d orbitals hold 6.72 electrons, and dxy + dx²−y² − (dxz + dyz)/2 − dz² is −0.56, with z along the axis of Vzz. These counts move charge from anions to cations, so they compare only between sites with like neighbours, and to about 0.03 electron. A positive imbalance makes Vzz more positive, but uneven p orbitals, which aren't counted, often outweigh it.", "The gradient at Ir is less sure than the known error says.", "Where the asymmetry is near 1, Vzz's sign and axis say little.", "The remaining notes are on the crystal's structure and ground state.", "The crystal's relaxation moved far from the starting structure.", "Without a U, the gap in r²SCAN of a compound with moments on an open d shell can be several times too narrow.", "We don't give the band gap with spin–orbit coupling, which is in doubt."]}, "run_times": {"this_property": ["r²SCAN single point with electric field gradients (28 atoms, 96 k-points, spin-polarised): 21 s on 16 vCPUs (Intel Xeon).", "r²SCAN single point (28 atoms, 96 k-points, spin-polarised): 17 s on 16 vCPUs (AMD EPYC).", "Together these used 10 vCPU-minutes."]}}